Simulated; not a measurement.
{"formula": "NbS2Br2", "space_group": "P-1", "property": "one free layer's structure and bands, and the energy to peel it off the crystal", "method": {"name": "r²SCAN+rVV10, with HSE06 for the gap that is marked so", "program": "dft", "known_error": "In our tests its exfoliation energies lay within the wide scatter of measurements for three crystals and 35% under the one measurement for a fourth, the gaps of 11 monolayers were on average a fifth narrower than tunnelling spectra give on a substrate (which itself narrows them), and the ionisation energies of three dichalcogenides were within 0.15 eV of the usual values on a substrate, so that with the narrow gaps their affinities came out 0.4 to 0.6 eV too large, while wide-gap BN's ionisation energy was 1.5 eV too small. Those tests were all without HSE06."}, "notes": ["Here k is in the reciprocal vectors of the layer's cell.", "The layer's values leave out spin–orbit coupling.", "The shortest contact between the crystal's layers is S–Br.", "The layer was relaxed with about 14 Å of vacuum between its images, keeping its symmetry, and wasn't tested for distortions or unstable vibrations. Its cell is converged to about 0.3% by its stress, with any steps made between relaxations in fixed cells.", "The space group and the ground state are the bulk crystal's, as are the sizes of the errors in the later notes, though their warnings about the method hold for the layer too.", "The remaining notes are on the crystal's structure and ground state.", "The gap in r²SCAN+rVV10 is typically 20 to 30% too narrow, by our tests."], "caution": "Some of these results are doubtful; see the notes after them.", "values": {"exfoliation_energy_meV_per_Å2": 14.4, "exfoliation_energy_meV_per_atom": 54, "layer_band_gap_eV": 1.87, "layer_gap_is_direct": null, "layer_least_direct_gap_eV": 1.89, "layer_least_direct_gap_at": "k = (0.5, −0.5)", "layer_band_gap_hse06_eV": 2.62, "layer_ionisation_energy_eV": 5.89, "layer_electron_affinity_eV": 4.02, "layer_magnetic_order": "none", "layer_thickness_between_outermost_nuclei_Å": 4.06, "layer_strain_when_freed_percent": 0.0, "layer_spacing_in_the_crystal_Å": 6.52, "shortest_contact_between_layers_Å": 3.6}, "structure": {"free_layer": {"layer_group_in_its_standard_setting": "c2/m11", "cell": {"a": 6.566, "b": 6.566, "gamma": 119.53}, "columns": ["element", "x", "y", "height_Å"], "atoms": [["Nb", 0.3743, 0.6257, 0.0], ["Nb", 0.6257, 0.3743, 0.0], ["S", 0.5292, 0.5292, -2.031], ["S", 0.7769, 0.7769, -0.861], ["S", 0.2231, 0.2231, 0.861], ["S", 0.4708, 0.4708, 2.031], ["Br", 0.3891, 0.9821, -1.544], ["Br", 0.9821, 0.3891, -1.544], ["Br", 0.0179, 0.6109, 1.544], ["Br", 0.6109, 0.0179, 1.544]], "relaxed_in": "r²SCAN+rVV10"}, "bulk_crystal": {"cell": {"a": 6.562, "b": 6.569, "c": 7.264, "alpha": 89.91, "beta": 67.38, "gamma": 60.47}, "sites": [["Nb", "2i", 0.1269, 0.1244, 0.4991], ["S", "2i", 0.1466, 0.9406, 0.1879], ["S", "2i", 0.2009, 0.7604, 0.6344], ["Br", "2i", 0.2446, 0.4179, 0.2647], ["Br", "2i", 0.348, 0.1792, 0.7353]], "relaxed_in": "r²SCAN+rVV10", "starting_structure": "a calculated one from the Materials Project"}}, "ground_state": {"method": "r²SCAN+rVV10", "program": "dft", "energy_above_hull_meV_per_atom": 0, "magnetic_order": "none"}, "notes_on_the_results": {"notes": ["The layer's gap comes out indirect, with its valence top at a point near k = (0.33, −0.33) and its conduction bottom at k = (0.5, −0.5), but by under 0.1 eV, too little for the method to settle.", "In HSE06, by the DFT code, at the same positions and without spin–orbit coupling, the layer's gap is 2.62 eV, direct or nearly so. The crystal's gap in HSE06 is 2.43 eV."]}, "run_times": {"this_property": ["r²SCAN+rVV10 single point, 10 runs (10 atoms): from 10 s (16 k-points, cell with vacuum) to 16 s (80 k-points) on 4 vCPUs (AMD EPYC), summing to 2.3 min.", "r²SCAN+rVV10 relaxation in a fixed cell, 4 runs (10 atoms, 16 k-points, cell with vacuum): from 10 s (6 steps) to 14 s (5 steps) on 16 vCPUs (AMD EPYC), summing to 47 s.", "r²SCAN+rVV10 single point with band energies, 2 runs (10 atoms, 16 k-points, cell with vacuum): 9 s (bands at 38 k-points) and 10 s (bands at 43 k-points) on 16 vCPUs (AMD EPYC).", "HSE06 single point with band energies (10 atoms, 12 k-points, bands at 3 k-points, cell with vacuum): 20 s on 32 vCPUs (AMD EPYC).", "HSE06 single point with band energies (10 atoms, 48 k-points, bands at 4 k-points): 22 s on 16 vCPUs (AMD EPYC).", "Together these used 43 vCPU-minutes."]}}